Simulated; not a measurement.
{"formula": "CsW(PO4)2", "space_group": "C2/m", "property": "Bader charges", "method": {"name": "r²SCAN+U (U = 3 eV on W), with Bader's analysis of the density", "program": "our DFT code", "known_error": "In our tests on over 100 crystals, our DFT code's and VASP's mean charges of an element differed by 0.01 e in the median, and by about 0.3 e at most, in perchlorates, where our DFT code's match a calculation with all the electrons."}, "notes": ["Sites are numbered by element in the order of the structure's list, and are given only where an element's atoms differ by 0.05 e or more.", "A Bader charge is not an oxidation state: in a salt it's usually smaller, and in an alloy it also counts how the atoms share the space.", "Our own script averages the atoms' charges, and gives any maximum of the density on a bond between two like atoms of a non-metal or metalloid to those atoms.", "The values leave out spin–orbit coupling.", "The remaining notes are on the crystal's structure and ground state.", "The gap in r²SCAN+U may be too narrow, but a U on Mo or W can also open a gap in a crystal that is really a metal.", "The magnetic orders were compared without spin–orbit coupling, which is strong on W, and can change which is lowest.", "r²SCAN+U can choose the wrong magnetic order, or give one to a crystal that really has none.", "A U can give moments to a compound with one d electron that really has none, as it does the metal SrVO₃, and VO₂, whose ions really pair."], "values": {"mean_charges_e": {"Cs": 0.93, "W": 3.04, "P": 3.88, "O": -1.47}, "charges_of_unlike_sites_e": {"O1": -1.44, "O2": -1.54, "O3": -1.44}, "mean_basin_volumes_Å3": {"Cs": 36.9, "W": 9.5, "P": 2.9, "O": 16.3}}, "structure": {"cell": {"a": 8.438, "b": 5.277, "c": 8.765, "beta": 95.24}, "sites": [["Cs", "2a", 0, 0, 0], ["W", "2c", 0, 0, 0.5], ["P", "4i", 0.3666, 0, 0.6829], ["O", "4i", 0.2297, 0, 0.5512], ["O", "4i", 0.3173, 0, 0.8402], ["O", "8j", 0.0282, 0.2644, 0.3476]], "relaxed_in": "r²SCAN+U (U = 3 eV on W)", "starting_structure": "a calculated one, made by putting other elements into a structure from the Materials Project or the Crystallography Open Database and relaxing it with the learned potential PET-OMat"}, "ground_state": {"method": "r²SCAN+U", "program": "our DFT code", "energy_above_hull_meV_per_atom": 0, "magnetic_order": "antiferromagnetic"}, "notes_on_the_results": {"notes": ["The basins leave out 6% of the cell, where the density is under 0.001 electrons per bohr³."]}, "run_times": {"this_property": ["Our DFT code, r²SCAN+U single point with Bader charges (24 atoms, 120 k-points, spin-polarised): 54 s on 16 vCPUs (AMD EPYC)."]}}